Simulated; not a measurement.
{"fragment": "Cu(iPr-amd)", "formula": "CuC8H17N2", "covered_by": "CH3*, 7 in the cell, or 3.8 a nm²", "abbreviations": {"iPr-amd": "N,N'-diisopropylacetamidinate, C8H17N2"}, "face": "θ-CuAl₂(001)", "about": "Part of a network of reactions for the thermal atomic layer deposition of CuAl2 on itself. The slab was cut from the crystal at rev-vdW-DF2's lattice (a = 6.044, c = 4.870 Å), and is 7.1 Å thick, with its lowest 55% of atoms held and Al outermost. In rev-vdW-DF2 it had the lowest surface energy of 29 endings of 9 low-index faces that aren't polar, each in its smallest cell, at chemical potentials midway between those of the film's equilibria with its two neighbouring solids. In rev-vdW-DF2's tests of this slab with Cl, CO and an adatom, a finer k-mesh than the energies' moved an energy of adsorption by up to 0.07 eV (5.8%), a wider cell (where the site was the same) by 0.02 eV (1.8%), and more held layers by 0.10 eV (8.0%), where the percentages are of those energies' mean size. The film is taken to be this form of the crystal, though it may grow in another, or be amorphous.", "method": "Plane-wave PAW DFT in our DFT code. rev-vdW-DF2 made the structures and vibrations, from starts that learned potentials proposed, and r²SCAN+rVV10, optB88-vdW and RPBE are single points on those structures. optB88-vdW is close kin to rev-vdW-DF2, so their agreement shows little. RPBE has no dispersion, so it binds large fragments too weakly, to the slab and to each other. A star marks what is adsorbed. Energies are electronic, with no zero-point energy unless they say so. PET-MAD ran with D3 dispersion. The slab is Al80Cu30, with its lowest 60 atoms held, in a cell of 1.83 nm² by 25 Å, with a dipole correction. Its k-mesh is 2×2 shifted for structures and 3×3 for energies, which are extrapolated from a Gaussian smearing of 0.2 eV. Each energy had a search for lower electronic states. rev-vdW-DF2's also tested for a magnet, and the other methods have spin only where it found one. In a bond or a structure the slab's atoms are marked (s) and the layer's (l), and z is from the slab's highest atom under the layer alone. Atoms count as bonded within 1.22 times the sum of their covalent radii plus 0.1 Å, and hollows of different stacking aren't told apart. Wavenumbers are with the slab held still, so by the reduced mass the stretch of a bond to one of its atoms is too low, by up to about half where that atom is much the lighter. The layer is held still too, so the stretch of a heavy atom's bond to one of its light atoms can be several times too low. The layer's copies are spectators, and whatever the equation names is added to them. Every structure has that same count, which stay whole on the slab but are arranged anew, and its energy is taken against the layer alone, as its own search arranged it, which needn't be the lowest way. What is added can squeeze the spectators into the rest of a small cell, which can cost more than on a wide face at this coverage. Only a metal atom that is added, bare or in a complex, may bond to spectators, and not if one of its ligands is their like. Any other bond to one counts as another species, and so as another step. Whether such a layer would form, or last at a process's temperature, isn't tested here.", "the_layer_alone_in_rev-vdW-DF2": {"copies_by_their_bonds": {"C to 1 Al": 7}, "it_rebuilds_the_face": "It moves atoms of the slab by up to about 0.9 Å."}, "known_errors": ["Against 9 binding energies of H, O and small molecules on Ru, Rh and Ir, derived from measurements, the mean absolute error was 0.33 eV (29% of the mean size) in rev-vdW-DF2, 0.49 (43%) in r²SCAN+rVV10, 0.33 (29%) in optB88-vdW and 0.29 (25%) in RPBE. In rev-vdW-DF2, all of them were too strong. RPBE's error is mostly that of NH₃ and two alkanes, which it binds too weakly or not at all. In rev-vdW-DF2, 7 differences between them of over 0.2 eV (0.61 on average) were 25% off, and 100% had the right sign. So rev-vdW-DF2 missed our pass mark (0.2 eV and 25%, with differences under 50% off and 85% right in sign). Trends between faces are barely tested. No measured case had a halogen, a precursor or a large ligand, or was on Mo or a compound.", "In all 26 whole reactions that were checked against tabulated enthalpies (of metal halides, carbonyls and RuO₄), all four methods put the way from the gaseous precursor to the film too far uphill, by a mean 1.6 to 1.9 eV a molecule (47% to 57% of the mean size). Their spread doesn't show this error, and how it's shared among the steps is unknown.", "That check is of clean faces. Among spectators only two values were checked, water's binding among O on Ru and CO's barrier to burning among O on Rh (with 0.44 of a layer, against the measured 0.5), and the mean absolute error was 0.18 eV (20% of the mean size) in rev-vdW-DF2, 0.33 (37%) in r²SCAN+rVV10, 0.18 (21%) in optB88-vdW and 0.27 (30%) in RPBE. These are too few for a pass.", "A lower arrangement may exist. A fragment that is no step's reactant has seldom had such a start.", "Of 161 random states and tops on covered faces, a search twice as long from another seed found one lower by over 0.1 eV for 29 (18%), by 1.12 eV at most, and only a higher one for 25. It found one for 1 of the 2 that had none.", "In 14 random cases with no spin in the narrower cells, VASP's r²SCAN+rVV10 gave the saddles' heights over their two ends within 0.008 eV of this program's on average (1.0% of their mean size), and 0.04 eV at worst."], "search": "The learned potential PET-MAD relaxed 56 starts, and then 32 changes to the lowest. The starts brought the free molecule down onto the layer or into a hole in it, or took its poses from the clean face, so a lower form may lie behind a barrier. Another learned potential relaxed the lowest again. DFT relaxed 4 of the proposed structures.", "reaction": "Cu(iPr-amd)(g) → Cu(iPr-amd)*", "its_energy_eV": {"covered": {"rev-vdW-DF2": -4.52, "r²SCAN+rVV10": -5.03, "optB88-vdW": -4.73, "RPBE": -2.46, "range": "2.57 eV, 61% of their mean size (0.51 eV without RPBE)", "signs": "agree"}, "clean": {"rev-vdW-DF2": -4.31, "r²SCAN+rVV10": -4.68, "optB88-vdW": -4.43, "RPBE": -2.87}}, "rise_from_the_clean_face_eV": {"rev-vdW-DF2": -0.2, "r²SCAN+rVV10": -0.35, "optB88-vdW": -0.3, "RPBE": 0.41, "range": "0.76 eV, 241% of their mean size (0.15 eV without RPBE)", "signs": "differ, but only by RPBE's"}, "entrance": "PET-MAD pressed the molecule through the layer onto the slab and lifted it off in several ways, and DFT relaxed only the highest point of the lowest one or two, with the height of its centre held and springs that keep its bonds from stretching far, which can raise it. A point whose layer then moved by over 0.8 Å is passed over, so the easiest way in may be lower. It lay 4.7 Å from the slab, and at -0.65 eV against the free molecule in rev-vdW-DF2. So no clear barrier over the gas was seen, but the potential may hide one further in. In rev-vdW-DF2 it takes 0.8 eV/Å to hold it there, so it's on a steep slope, and the top lies elsewhere.", "in_rev-vdW-DF2": {"bonded": "Cu to 4 Al and 1 Cu; N to 1 Al", "bonded_on_the_clean_face": "Cu to 4 Al and 1 Cu; N to 1 Al", "bonds_to_the_slab_Å": {"Cu1–Cu(s)": [2.33], "Cu1–Al(s)": [2.54, 2.54, 2.55, 2.56], "N18–Al(s)": [1.96]}, "own_bonds_Å": {"C2–C6": 1.51, "Cu1–N7": 1.9, "C6–N7": 1.33, "N7–C8": 1.48, "C8–C10": 1.53, "C8–C14": 1.53, "C6–N18": 1.35, "N18–C19": 1.49, "C19–C21": 1.53, "C19–C25": 1.53}, "bader_charge_e": -1.24, "bader_charges_e": {"Cu1": -0.52, "C2": 0.02, "C6": 1.01, "N7": -1.12, "C8": 0.36, "C10": 0.02, "C14": 0.02, "N18": -1.35, "C19": 0.33, "C21": 0.01, "C25": 0.02}, "work_function_eV": {"the_layer_alone": 4.44, "with_it": 3.77}, "to_the_nearest_spectators_Å": ["H28–H(l) 2.29", "H24–H(l) 2.34", "H28–H(l) 2.41"], "structure_Å": "Cu1 0.00 0.00 0.78; C2 1.96 -0.73 4.46; H3 1.70 0.16 5.06; H4 3.00 -0.97 4.67; H5 1.34 -1.56 4.82; C6 1.69 -0.47 3.00; N7 0.44 -0.21 2.62; C8 -0.67 -0.25 3.58; H9 -0.29 -0.12 4.60; C10 -1.63 0.91 3.32; H11 -2.09 0.83 2.32; H12 -2.44 0.91 4.07; H13 -1.11 1.88 3.37; C14 -1.39 -1.60 3.51; H15 -0.69 -2.43 3.72; H16 -1.79 -1.76 2.49; H17 -2.22 -1.65 4.22; N18 2.68 -0.49 2.08; C19 4.11 -0.69 2.46; H20 4.63 -0.62 1.48; C21 4.45 -2.10 2.96; H22 3.97 -2.86 2.33; H23 4.16 -2.29 4.00; H24 5.54 -2.25 2.90; C25 4.69 0.46 3.29; H26 4.29 0.52 4.31; H27 4.51 1.42 2.79; H28 5.78 0.32 3.38; Cu(s) 0.16 0.05 -1.54; Al(s) 2.46 -0.12 0.17; Al(s) 0.29 -2.19 -0.51; Al(s) 0.11 2.25 -0.42; Al(s) -2.19 -0.12 -0.50; H(l) 7.09 1.88 2.32; H(l) 7.35 -3.60 2.27; H(l) 7.57 -0.95 2.39"}, "doubts": ["Some of these results are doubtful; see the notes after them."], "notes_on_the_results": {"doubts": ["Cu(iPr-amd)*, with the layer, moves an atom of the slab by about 0.96 Å, so it doesn't simply lie on the face as that was cut."]}, "run_times": ["a search for a fragment's layers with the learned potential PET-MAD (210 atoms): 7,570 s on 16 vCPUs (AMD EPYC).", "anneals by molecular dynamics, and relaxations with a learned potential, and not DFT (138 atoms): 51 s on one shared H100.", "relaxations with a learned potential, and not DFT, 2 runs (138 to 166 atoms): 1 to 2 s each on one shared H100.", "rev-vdW-DF2 relaxation of a slab in our DFT code, 9 runs (138 to 166 atoms): 138 to 1,022 s each on 16 vCPUs (AMD EPYC, Intel Xeon).", "rev-vdW-DF2 single point on a slab in our DFT code, with a search for lower electronic states, 8 runs (138 to 166 atoms): 48 to 339 s each on 16 vCPUs (AMD EPYC, Intel Xeon).", "a search for a fragment's poses with the learned potential PET-MAD (138 atoms): 2,123 s on 16 vCPUs (Intel Xeon).", "a search for a fragment's poses among spectators with the learned potential PET-MAD (166 atoms): 1,802 s on 16 vCPUs (AMD EPYC).", "r²SCAN+rVV10 single point on a slab in our DFT code, with a search for lower electronic states, 4 runs (138 to 166 atoms): 223 to 425 s each on 16 vCPUs (AMD EPYC, Intel Xeon).", "optB88-vdW single point on a slab in our DFT code, with a search for lower electronic states, 4 runs (138 to 166 atoms): 80 to 299 s each on 16 vCPUs (AMD EPYC, Intel Xeon).", "RPBE single point on a slab in our DFT code, with a search for lower electronic states, 4 runs (138 to 166 atoms): 66 to 132 s each on 16 vCPUs (AMD EPYC, Intel Xeon).", "rev-vdW-DF2 force constants of an adsorbate by finite differences in our DFT code, 5 runs (166 atoms): 685 to 962 s each on 16 vCPUs (AMD EPYC).", "rev-vdW-DF2 relaxation with a molecule's height held in our DFT code, with the learned potential PET-MAD choosing the steps, 2 runs (166 atoms): 394 to 444 s each on 16 vCPUs (AMD EPYC, Intel Xeon).", "rev-vdW-DF2 single point on a slab in our DFT code, with a search for lower electronic states (166 atoms): 509 s on 32 vCPUs (Intel Xeon).", "r²SCAN+rVV10 single point on a slab in our DFT code, with a search for lower electronic states (166 atoms): 746 s on 32 vCPUs (Intel Xeon).", "optB88-vdW single point on a slab in our DFT code, with a search for lower electronic states (166 atoms): 246 s on 32 vCPUs (Intel Xeon).", "RPBE single point on a slab in our DFT code, with a search for lower electronic states (166 atoms): 361 s on 32 vCPUs (Intel Xeon)."]}